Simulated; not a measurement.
{"molecule": "MoMeF2", "what": "The cross section and rate for the ionisation of difluoro(methyl)molybdenum by electrons, with its polarisability, in the gas", "formula": "CH3F2Mo", "ligands": {"Me": "methyl"}, "about": "Each species is calculated as one molecule in vacuum, in its lowest form found. Molecules are chosen to fill series, and some have never been made.", "series": ["The ions of MMeF2, in the gas", "The ions of MoF2X, in the gas", "The ions of MoMeX2, in the gas", "The ions of MoMe₃₋ₙFₙ, in the gas", "The ions of MoMeFₙ, in the gas"], "method": {"structure": "The lowest form found of the neutral, a quartet, from starts that the learned potential OrbMol-v2 proposed. It was relaxed in ωB97X-D3(BJ), in PySCF.", "cross_section": "The binary-encounter-Bethe (BEB) model of Kim and Rudd (Phys. Rev. A 50, 3954), a formula with no fitted constant, on the binding and kinetic energies of Hartree–Fock orbitals from PySCF 2.15.1. Those are in def2-TZVP. The level with the largest share (100%) of the orbital that ωB97X-D3(BJ)'s ion lacks is moved to ωB97M-V's vertical ionisation energy, as is any that lies above that, and the others keep Hartree–Fock's energies, which are often too deep. The rates depend strongly on those levels, so they're rougher than the peak. It's the total over all the ions that a collision gives, but leaves out excitation followed by autoionisation. Orbitals of like energies are listed together. Atoms beyond Ne have that basis uncontracted, and SBKJC core potentials, after Huo and Kim (Chem. Phys. Lett. 319, 576). Ionisation from those cores is left out.", "on_G₀W₀'s_levels": "The same sum, on ωB97X-D3(BJ)'s orbitals in that basis, with their binding energies from PySCF's G₀W₀ (density-fitted, by analytic continuation), and with no level moved. Each estimates a band of the photoelectron spectrum, without spin–orbit coupling, though beyond about 20 eV a real band often breaks up into satellites. Levels that DFT puts deeper than 40 eV only keep DFT's energies, and are marked so. A level's make-up is Löwdin's, in the free atoms' orbitals. Each spin has levels of its own, which only roughly stand for the ion's multiplets.", "dipole_and_polarisability": "ωB97M-V without its VV10 term, in PySCF, with all electrons in x2c-TZVPPall and diffuse functions. The polarisability is the electronic part alone, from the dipole in small static fields."}, "checks_against_measurements": ["On 1 measured peak cross section of a transition metal's compound, BEB on Hartree–Fock's levels is off by 0.30 Å² (2.0%), but that is too few to judge. BEB on G₀W₀'s levels is off by 9.7%.", "The rates, and the cross sections away from the peak, aren't checked.", "On 23 measured first photoelectron bands of transition metals' compounds (mostly closed shells), G₀W₀ is off by a mean of 0.25 eV (2.6%) and at most 0.7 eV, which passes the limit of 5% that was set beforehand. Their deeper levels aren't checked.", "On 16 measured polarisabilities (of hydrides, halides, three metallocenes and OsO4), ωB97M-V is off by a mean of 0.31 Å³ (3.6%), which passes the limit of 6% that was set beforehand, as do its trends. It had no case like this one, so this counts as unchecked."], "vertical_ionisation_energy_eV": {"ωB97M-V": 8.86, "PBE0-D3(BJ)": 8.86, "r²SCAN-D4": 8.62, "B2GP-PLYP-D3(BJ)": 8.8, "CCSD(T)": 8.85}, "Hartree–Fock_orbitals_[binding_eV,kinetic_eV,electrons]": [[10.5, 37.9, 1], [11.4, 71.7, 1, "moved to the ionisation energy"], [11.8, 58.6, 1], [12.0, 35.1, 1], [12.5, 46.5, 1], [15.4, 27.2, 3], [15.8, 29.4, 1], [16.5, 82.1, 3], [16.9, 78.5, 3], [17.6, 78.5, 3], [18.1, 77.4, 3], [25.5, 33.7, 2], [41.1, 106.3, 3], [41.6, 105.5, 1], [47.8, 51.6, 1], [50.4, 51.3, 2], [54.5, 50.4, 2], [55.7, 49.5, 1], [81.4, 33.2, 1], [85.5, 32.7, 1], [305.3, 435.9, 2], [714.4, 1013.4, 4]], "BEB_cross_section_Å²": {"10 eV": 0.0573, "12 eV": 0.249, "15 eV": 0.835, "20 eV": 2.45, "30 eV": 5.3, "50 eV": 7.92, "70 eV": 8.82, "100 eV": 9.03, "200 eV": 7.76, "500 eV": 4.88, "1000 eV": 3.05}, "its_peak": {"eV": 92, "Å²": 9.04}, "BEB_rate_coefficient_for_Maxwellian_electrons_m³_per_s": {"kT = 2 eV": {"value": 1.6e-16, "with_the_methods'_highest_and_lowest_ionisation_energies": [1.6e-16, 1.7e-16]}, "kT = 3 eV": {"value": 1.3e-15, "with_the_methods'_highest_and_lowest_ionisation_energies": [1.3e-15, 1.3e-15]}, "kT = 5 eV": {"value": 9.1e-15, "with_the_methods'_highest_and_lowest_ionisation_energies": [9.1e-15, 9.3e-15]}, "kT = 10 eV": {"value": 5.2e-14, "with_the_methods'_highest_and_lowest_ionisation_energies": [5.2e-14, 5.3e-14]}}, "on_G₀W₀'s_levels": {"G₀W₀_levels_[binding_eV,kinetic_eV,electrons,make-up]": [[8.9, 70.9, 1, "77% Mo 4d, 21% F 2p"], [9.2, 41.6, 1, "64% Mo 4d, 20% Mo 5s"], [9.4, 58.6, 1, "84% Mo 4d"], [11.0, 38.2, 1, "65% C 2p"], [11.4, 43.3, 1, "53% C 2p, 29% Mo 4d"], [14.4, 61.2, 3, "58% F 2p, 24% C 2p"], [14.4, 76.2, 1, "88% F 2p"], [14.5, 56.1, 1, "47% F 2p, 31% C 2p"], [14.6, 32.1, 1, "51% C 2p, 32% H 1s"], [14.7, 45.0, 1, "39% C 2p, 33% F 2p"], [14.8, 77.6, 3, "88% F 2p"], [15.0, 63.9, 1, "63% F 2p"], [15.6, 73.4, 3, "73% F 2p"], [16.0, 79.5, 2, "82% F 2p"], [22.4, 34.5, 2, "52% C 2s, 40% H 1s"], [35.3, 108.3, 3, "92% F 2s"], [35.8, 107.1, 1, "90% F 2s"], [44.1, 51.1, 1, "100% Mo 4p", "DFT's"], [45.8, 50.3, 2, "96% Mo 4p", "DFT's"], [47.6, 50.2, 3, "97% Mo 4p", "DFT's"], [72.5, 33.2, 1, "98% Mo 4s", "DFT's"], [74.5, 33.1, 1, "98% Mo 4s", "DFT's"], [279.4, 435.5, 2, "99% C 1s", "DFT's"], [673.2, 1012.9, 4, "100% F 1s", "DFT's"]], "BEB_cross_section_Å²": {"10 eV": 0.135, "12 eV": 0.55, "15 eV": 1.36, "20 eV": 3.58, "30 eV": 6.78, "50 eV": 9.61, "70 eV": 10.5, "100 eV": 10.7, "200 eV": 9.05, "500 eV": 5.62, "1000 eV": 3.49}, "its_peak": {"eV": 88, "Å²": 10.7}, "BEB_rate_coefficient_for_Maxwellian_electrons_m³_per_s": {"kT = 2 eV": 2.8e-16, "kT = 3 eV": 2.1e-15, "kT = 5 eV": 1.3e-14, "kT = 10 eV": 6.9e-14}, "agreement": "Its first level, at 8.89 eV, is within 1% of ωB97M-V's vertical ionisation energy without its spin–orbit shift. Its peak is 19% above that on Hartree–Fock's levels, and its rate at kT = 3 eV is 62% above theirs."}, "in_ωB97M-V": {"dipole_moment_D": 1.66, "mean_polarisability_Å³": 7.93}, "atoms_in_ωB97X-D3(BJ)_Å": "Mo 0.000 0.000 0.000; C -0.128 -1.680 -1.242; H -0.919 -1.504 -1.982; H 0.816 -1.797 -1.787; H -0.346 -2.604 -0.700; F 1.665 0.328 0.780; F -1.614 0.868 0.360", "run_times": ["ωB97X-D3(BJ) relaxations of a neutral species, with its vibrations, and its single points in four functionals and with spin–orbit coupling, and its ions at that structure, its Hartree–Fock orbitals and its dipole in small fields, in PySCF (7 atoms): 835 s on 4 vCPUs (AMD EPYC).", "ωB97X-D3(BJ) single points of a neutral and its cation, with the neutral's Hartree–Fock orbitals and G0W0 levels, in PySCF (7 atoms): 46 s on 4 vCPUs (Intel Xeon)."]}